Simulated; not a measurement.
{"formula": "Na2Cu(CO3)2·3H2O", "space_group": "P2_1/c", "property": "magnetic ground state among collinear orders", "method": {"name": "r²SCAN+U+rVV10 (U = 3 eV on Cu)", "program": "dft", "known_error": "It can choose the wrong order, or give one to a crystal that really has none, and on three antiferromagnets of divalent Cu in our tests, r²SCAN with a U made the strongest coupling 1.3 to 1.9 times the measured one. Its competing phases and elements may have used any of our builds. Put on one zero, their energies agreed within 0.13 meV per atom in nine of ten, but about one magnetic run in fifty ended in another state."}, "notes": ["The moments are spins alone, and a site's is that within a sphere whose radius is about 0.4 of its atom's shortest bond.", "A label such as O3 counts that element's sites, in the structure's order.", "In our tests on ten oxides and oxychlorides of divalent Cu, the gap in r²SCAN with a U missed measured ones by 0.4 eV on average, and was from 1.0 too narrow to 0.4 too wide."], "caution": "Some of these results are doubtful; see the notes after them.", "structure": {"cell": {"a": 9.613, "b": 6.037, "c": 16.167, "beta": 123.54}, "sites": [["Na", "4e", 0.0358, 0.2335, 0.201], ["Na", "4e", 0.2949, 0.0231, 0.9035], ["Cu", "4e", 0.2993, 0.5005, 0.1769], ["H", "4e", 0.0229, 0.2409, 0.0142], ["H", "4e", 0.1467, 0.0694, 0.0914], ["H", "4e", 0.2759, 0.5501, 0.8904], ["H", "4e", 0.2927, 0.6093, 0.9888], ["H", "4e", 0.4332, 0.0179, 0.121], ["H", "4e", 0.45, 0.2483, 0.5899], ["C", "4e", 0.0915, 0.7379, 0.1686], ["C", "4e", 0.442, 0.149, 0.3256], ["O", "4e", 0.0175, 0.1416, 0.8354], ["O", "4e", 0.1154, 0.2254, 0.0841], ["O", "4e", 0.1429, 0.7426, 0.6087], ["O", "4e", 0.1663, 0.5795, 0.2333], ["O", "4e", 0.2362, 0.6552, 0.9197], ["O", "4e", 0.3154, 0.1489, 0.3303], ["O", "4e", 0.4311, 0.5186, 0.118], ["O", "4e", 0.4457, 0.0942, 0.0728], ["O", "4e", 0.4578, 0.2221, 0.7674]], "relaxed_in": "r²SCAN+U+rVV10 (U = 3 eV on Cu)", "starting_structure": "a measured one from the Crystallography Open Database"}, "values": {"magnetic_order": "ferromagnetic", "kind_of_order_is_decided_in_this_method": false, "net_moment_μB_per_formula_unit": 1.0, "magnetisation_T": 0.06, "site_moments_μB": {"Cu": 0.69, "O3": 0.06, "O4": 0.06, "O7": 0.05, "O9": 0.04}, "list_of_orders": [{"order": "spins opposed in none of the Cu–Cu pairs at 4.42 Å, none at 5.43 Å and all at 7.93 Å", "energy_meV_per_magnetic_atom": 0.0}, {"order": "parallel spins", "energy_meV_per_magnetic_atom": 0}, {"order": "spins opposed in none of the Cu–Cu pairs at 4.42 Å, all at 5.43 Å and all at 7.93 Å", "energy_meV_per_magnetic_atom": 0.0}, {"order": "spins opposed in none of the Cu–Cu pairs at 4.42 Å, all at 5.43 Å and none at 7.93 Å", "energy_meV_per_magnetic_atom": 0.0}, {"order": "spins opposed in all of the Cu–Cu pairs at 4.42 Å, none at 5.43 Å and all at 7.93 Å", "energy_meV_per_magnetic_atom": 0.5}]}, "ground_state": {"method": "r²SCAN+U+rVV10", "program": "dft", "energy_above_hull_meV_per_atom": 8}, "notes_on_the_results": {"notes": ["By their coarse meshes of k-points, the list's energies can be several meV off.", "The lowest orders that were compared lie within 1 meV per magnetic atom of each other, so in this method the crystal would order only below about 10 K, if at all, unless other pairs of spins couple more strongly.", "The magnetic order is undecided, since the lowest states are too close to rank with confidence. One of them has opposed spins and no net moment, and the values are for another.", "This is the lowest state found from 13 collinear starts. The list's distances and energies, per Cu, are from rougher runs with fewer k-points, on the structure relaxed from parallel spins. In the rougher runs, an opposed order at +0.6 meV per Cu has a gap in r²SCAN+U+rVV10 that is 0.15 eV wider than parallel spins'. The list leaves out further states, from +0.3 up.", "The electrons with a U may settle in several states, and this is the lowest that a search found in this cell."]}}